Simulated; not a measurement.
{"formula": "KHgAsCl6", "space_group": "P312", "property": "band gap", "method": {"name": "HSE06, without phonons or spin–orbit coupling, but for the values that name the coupling", "program": "dft", "known_error": "In our tests on 150 semiconductors to which it gave 1 to 4 eV, HSE06 missed the measured gap by 0.3 eV on average, and was up to about 1 eV too narrow in ionic ones."}, "notes": ["HSE06's band edges were sought on its k-mesh, at points where the ground state's bands lie at or near their edges, and where its own levels pointed to a narrower gap. So a place that symmetry doesn't fix is usually taken from those bands, and is only rough.", "The change that spin–orbit coupling makes to the gap is from HSE06 made self-consistent with it.", "Coordinates of k are in the reciprocal axes of the conventional cell."], "structure": {"cell": {"a": 6.727, "c": 6.569}, "sites": [["K", "1a", 0, 0, 0], ["Hg", "1d", "1/3", "2/3", 0.5], ["As", "1f", "2/3", "1/3", 0.5], ["Cl", "6l", 0.3794, 0.0184, 0.2756]], "relaxed_in": "r²SCAN+rVV10", "starting_structure": "a calculated one from the Alexandria database"}, "values": {"band_gap_eV": 3.7, "gap_type": "indirect", "valence_top_at": "A", "conduction_bottom_at": "Γ", "least_direct_gap_eV": 4.05, "least_direct_gap_at": "near k = (0, 0, 0.19)", "band_gap_with_spin_orbit_eV": 3.7, "least_direct_gap_with_spin_orbit_eV": 4.05}, "ground_state": {"method": "r²SCAN+rVV10", "program": "dft", "energy_above_hull_meV_per_atom": 76, "band_gap_eV": 2.98, "band_gap_with_spin_orbit_eV": 2.98, "magnetic_order": "none"}, "run_times": {"this_property": ["HSE06 single point with band energies, 2 runs (9 atoms): 26 s (3×3×3 k-mesh, bands at 2 k-points) and 30 s (4×4×4 k-mesh, bands at 4 k-points) on 16 vCPUs (Intel Xeon).", "HSE06+SOC single point with band energies (9 atoms, 3×3×3 k-mesh, bands at 2 k-points): 2.1 min on 16 vCPUs (Intel Xeon).", "Together these used 48 vCPU-minutes."]}}